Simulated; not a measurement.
{"material": "amorphous Ca₀.₇Al₀.₃O₀.₉₉N₀.₁₁ on GaN", "family": "amorphous insulators on GaN and silicon carbide", "design": {"channel": "GaN", "host": "Ca", "guest": "Al", "share": 0.3, "nitrogen": 0.1}, "what": "one periodic stack of amorphous Ca₀.₇Al₀.₃O₀.₉₉N₀.₁₁ and GaN(0001), with two interfaces", "formula": "Al18Ca42Ga120H18N128O66", "method": "Quenched from the melt with the learned potential PET-MAD, and partly relaxed in r²SCAN with the channel's inner planes held. The barriers use this stack's line-up, HSE06 edges for the channel, and dielectric-dependent PBE0 edges for the vibrating glass. The channel is two mirrored halves, whose backs are capped with hydrogen and face each other across a gap.", "check_against_measurements": {"summary": "Barriers for holes were compared with 18 photoemission values from three groups, mostly of simple oxides on GaN. A change of insulator within one group's values was 0.63 eV off, against 1.03 eV for predicting no change, but among the metal oxides alone it was hardly better than predicting no change. Barriers for electrons failed the same check (1.6 eV off, no better than no change), and oxynitrides, the interface's own dipole and the other properties are unchecked.", "properties": {"barrier for holes": {"bar": "missed, with an error in a change of 0.63 eV, where 0.5 was allowed and predicting no change gives 1.03", "least_change_taken_as_resolved": "0.65 eV"}}, "failed": {"barrier for electrons": "an error in a change of 1.63 eV, against a bar of 0.50 and 1.60 for predicting no change"}}, "known_limit": "Against 12 measured cases on GaN and SiC, ten of this method's conduction edges were within about 0.8 eV, as often high as low. MgO's was about 3 eV too low, and that of an oxide of Al and Ti 1.5 eV too high. So a change in the barrier for electrons between insulators was no better than predicting none.", "caveats": ["By our own rule, a cell is partly crystallised if its cations' strongest Bragg peak is over half a perfect crystal's. Glassy ones have 0.15 to 0.4 of it, and some lie between.", "The hybrid's gaps of these glasses can miss those of real films by about 2 eV either way. Silica's is 9.9 eV against a measured 8.9 (Afanas'ev and Stesmans, 2000), and MgO's barriers on GaN are 2.3 eV for holes and 0.1 for electrons, against a measured 1.2 and 2.8 (Supardan and colleagues, 2019)."], "quench_ps": 13.8, "partly_crystallised": false, "strongest_bragg_peak_of_the_cations": 0.288, "barriers_ev": {"electrons": 1.15, "holes": 0.331}, "r2scan_gap_at_one_k_point_ev": 1.234, "largest_force_left_ev_angstrom": 0.105, "structure_from_learned_potential": {"lattice_angstrom": [[9.567, 5.524, 0.0], [-9.567, 5.524, 0.0], [0.0, 0.0, 50.449]], "sites_fractional": [["Ga", 0.0027, 0.4966, 0.5595], ["Ga", 0.1704, 0.8289, 0.5564], ["Ga", 0.0052, 0.9965, 0.5551], ["Ga", 0.1642, 0.3273, 0.5556], ["Ga", 0.3338, 0.6627, 0.556], ["Ga", 0.3355, 0.1631, 0.5527], ["Ga", 0.4988, 0.493, 0.5583], ["Ga", 0.6654, 0.832, 0.5486], ["Ga", 0.4977, 0.9981, 0.5592], ["Ga", 0.6612, 0.3207, 0.5565], ["Ga", 0.8319, 0.6681, 0.5571], ["Ga", 0.8312, 0.16, 0.5566], ["N", 0.1652, 0.6598, 0.5437], ["N", 0.3336, 0.9941, 0.5427], ["N", 0.1656, 0.1635, 0.5421], ["N", 0.333, 0.4951, 0.5442], ["N", 0.4987, 0.8326, 0.5431], ["N", 0.5033, 0.3328, 0.5429], ["N", 0.6641, 0.6627, 0.5434], ["N", 0.8379, 0.9946, 0.5424], ["N", 0.6636, 0.1589, 0.5429], ["N", 0.8317, 0.4967, 0.5462], ["N", 0.0021, 0.8287, 0.5439], ["N", 0.9985, 0.3303, 0.5441], ["Ga", 0.1655, 0.6651, 0.5051], ["Ga", 0.3337, 0.9985, 0.5045], ["Ga", 0.1664, 0.1667, 0.504], ["Ga", 0.3335, 0.4993, 0.5052], ["Ga", 0.4978, 0.8341, 0.5041], ["Ga", 0.5014, 0.334, 0.5045], ["Ga", 0.6663, 0.6639, 0.5041], ["Ga", 0.8357, 0.0015, 0.5036], ["Ga", 0.6656, 0.1653, 0.5049], ["Ga", 0.8335, 0.4989, 0.5061], ["Ga", 0.0007, 0.8326, 0.5049], ["Ga", 0.9999, 0.3338, 0.5053], ["N", 0.0, 0.5, 0.492], ["N", 0.1667, 0.8333, 0.492], ["N", 0.0, 0.0, 0.492], ["N", 0.1667, 0.3333, 0.492], ["N", 0.3333, 0.6667, 0.492], ["N", 0.3333, 0.1667, 0.492], ["N", 0.5, 0.5, 0.492], ["N", 0.6667, 0.8333, 0.492], ["N", 0.5, 0.0, 0.492], ["N", 0.6667, 0.3333, 0.492], ["N", 0.8333, 0.6667, 0.492], ["N", 0.8333, 0.1667, 0.492], ["Ga", 0.0, 0.5, 0.4532], ["Ga", 0.1667, 0.8333, 0.4532], ["Ga", 0.0, 0.0, 0.4532], ["Ga", 0.1667, 0.3333, 0.4532], ["Ga", 0.3333, 0.6667, 0.4532], ["Ga", 0.3333, 0.1667, 0.4532], ["Ga", 0.5, 0.5, 0.4532], ["Ga", 0.6667, 0.8333, 0.4532], ["Ga", 0.5, 0.0, 0.4532], ["Ga", 0.6667, 0.3333, 0.4532], ["Ga", 0.8333, 0.6667, 0.4532], ["Ga", 0.8333, 0.1667, 0.4532], ["N", 0.1667, 0.6667, 0.4405], ["N", 0.3333, 1.0, 0.4405], ["N", 0.1667, 0.1667, 0.4405], ["N", 0.3333, 0.5, 0.4405], ["N", 0.5, 0.8333, 0.4405], ["N", 0.5, 0.3333, 0.4405], ["N", 0.6667, 0.6667, 0.4405], ["N", 0.8333, 1.0, 0.4405], ["N", 0.6667, 0.1667, 0.4405], ["N", 0.8333, 0.5, 0.4405], ["N", 0.0, 0.8333, 0.4405], ["N", 1.0, 0.3333, 0.4405], ["Ga", 0.1667, 0.6667, 0.4017], ["Ga", 0.3333, 1.0, 0.4017], ["Ga", 0.1667, 0.1667, 0.4017], ["Ga", 0.3333, 0.5, 0.4017], ["Ga", 0.5, 0.8333, 0.4017], ["Ga", 0.5, 0.3333, 0.4017], ["Ga", 0.6667, 0.6667, 0.4017], ["Ga", 0.8333, 1.0, 0.4017], ["Ga", 0.6667, 0.1667, 0.4017], ["Ga", 0.8333, 0.5, 0.4017], ["Ga", 0.0, 0.8333, 0.4017], ["Ga", 1.0, 0.3333, 0.4017], ["N", 0.0, 0.5, 0.389], ["N", 0.1667, 0.8333, 0.389], ["N", 0.0, 0.0, 0.389], ["N", 0.1667, 0.3333, 0.389], ["N", 0.3333, 0.6667, 0.389], ["N", 0.3333, 0.1667, 0.389], ["N", 0.5, 0.5, 0.389], ["N", 0.6667, 0.8333, 0.389], ["N", 0.5, 0.0, 0.389], ["N", 0.6667, 0.3333, 0.389], ["N", 0.8333, 0.6667, 0.389], ["N", 0.8333, 0.1667, 0.389], ["Ga", 0.0, 0.5, 0.3502], ["Ga", 0.1667, 0.8333, 0.3502], ["Ga", 0.0, 0.0, 0.3502], ["Ga", 0.1667, 0.3333, 0.3502], ["Ga", 0.3333, 0.6667, 0.3502], ["Ga", 0.3333, 0.1667, 0.3502], ["Ga", 0.5, 0.5, 0.3502], ["Ga", 0.6667, 0.8333, 0.3502], ["Ga", 0.5, 0.0, 0.3502], ["Ga", 0.6667, 0.3333, 0.3502], ["Ga", 0.8333, 0.6667, 0.3502], ["Ga", 0.8333, 0.1667, 0.3502], ["N", 0.1667, 0.6667, 0.3375], ["N", 0.3333, 1.0, 0.3375], ["N", 0.1667, 0.1667, 0.3375], ["N", 0.3333, 0.5, 0.3375], ["N", 0.5, 0.8333, 0.3375], ["N", 0.5, 0.3333, 0.3375], ["N", 0.6667, 0.6667, 0.3375], ["N", 0.8333, 1.0, 0.3375], ["N", 0.6667, 0.1667, 0.3375], ["N", 0.8333, 0.5, 0.3375], ["N", 0.0, 0.8333, 0.3375], ["N", 1.0, 0.3333, 0.3375], ["H", 0.3333, 1.0, 0.3173], ["H", 0.1667, 0.1667, 0.3173], ["H", 0.3333, 0.5, 0.3173], ["H", 0.5, 0.8333, 0.3173], ["H", 0.6667, 0.6667, 0.3173], ["H", 0.6667, 0.1667, 0.3173], ["H", 0.8333, 0.5, 0.3173], ["H", 0.0, 0.8333, 0.3173], ["H", 1.0, 0.3333, 0.3173], ["Ga", 0.0026, 0.5013, 0.0012], ["Ga", 0.1726, 0.8385, 0.9989], ["Ga", 0.0091, 0.002, 0.999], ["Ga", 0.1732, 0.3381, 0.0016], ["Ga", 0.3401, 0.6728, 0.0032], ["Ga", 0.3393, 0.1703, 0.9994], ["Ga", 0.5056, 0.5017, 0.0025], ["Ga", 0.6693, 0.8332, 0.998], ["Ga", 0.5088, 0.0055, 0.9969], ["Ga", 0.6718, 0.3389, 0.9984], ["Ga", 0.8408, 0.6715, 0.0009], ["Ga", 0.8415, 0.1693, 0.0006], ["N", 0.1693, 0.6709, 0.0125], ["N", 0.3409, 0.0033, 0.0117], ["N", 0.1713, 0.1675, 0.0129], ["N", 0.3391, 0.5027, 0.014], ["N", 0.5101, 0.8421, 0.0128], ["N", 0.5041, 0.334, 0.0128], ["N", 0.6716, 0.6714, 0.0132], ["N", 0.8387, 0.9991, 0.0106], ["N", 0.675, 0.1724, 0.0118], ["N", 0.8374, 0.5038, 0.0135], ["N", 0.007, 0.8382, 0.0126], ["N", 0.0048, 0.3352, 0.0137], ["Ga", 0.1664, 0.6675, 0.0515], ["Ga", 0.3349, 0.0003, 0.0506], ["Ga", 0.1674, 0.1662, 0.0514], ["Ga", 0.3339, 0.4999, 0.0523], ["Ga", 0.5028, 0.8362, 0.0513], ["Ga", 0.5007, 0.3327, 0.0515], ["Ga", 0.6676, 0.6681, 0.0516], ["Ga", 0.8338, 0.9993, 0.0508], ["Ga", 0.6672, 0.1674, 0.0507], ["Ga", 0.8332, 0.4999, 0.0516], ["Ga", 0.0012, 0.8342, 0.0513], ["Ga", 0.0003, 0.3335, 0.052], ["N", 0.0, 0.5, 0.0642], ["N", 0.1667, 0.8333, 0.0642], ["N", 0.0, 0.0, 0.0642], ["N", 0.1667, 0.3333, 0.0642], ["N", 0.3333, 0.6667, 0.0642], ["N", 0.3333, 0.1667, 0.0642], ["N", 0.5, 0.5, 0.0642], ["N", 0.6667, 0.8333, 0.0642], ["N", 0.5, 0.0, 0.0642], ["N", 0.6667, 0.3333, 0.0642], ["N", 0.8333, 0.6667, 0.0642], ["N", 0.8333, 0.1667, 0.0642], ["Ga", 0.0, 0.5, 0.103], ["Ga", 0.1667, 0.8333, 0.103], ["Ga", 0.0, 0.0, 0.103], ["Ga", 0.1667, 0.3333, 0.103], ["Ga", 0.3333, 0.6667, 0.103], ["Ga", 0.3333, 0.1667, 0.103], ["Ga", 0.5, 0.5, 0.103], ["Ga", 0.6667, 0.8333, 0.103], ["Ga", 0.5, 0.0, 0.103], ["Ga", 0.6667, 0.3333, 0.103], ["Ga", 0.8333, 0.6667, 0.103], ["Ga", 0.8333, 0.1667, 0.103], ["N", 0.1667, 0.6667, 0.1157], ["N", 0.3333, 1.0, 0.1157], ["N", 0.1667, 0.1667, 0.1157], ["N", 0.3333, 0.5, 0.1157], ["N", 0.5, 0.8333, 0.1157], ["N", 0.5, 0.3333, 0.1157], ["N", 0.6667, 0.6667, 0.1157], ["N", 0.8333, 1.0, 0.1157], ["N", 0.6667, 0.1667, 0.1157], ["N", 0.8333, 0.5, 0.1157], ["N", 0.0, 0.8333, 0.1157], ["N", 1.0, 0.3333, 0.1157], ["Ga", 0.1667, 0.6667, 0.1544], ["Ga", 0.3333, 1.0, 0.1544], ["Ga", 0.1667, 0.1667, 0.1544], ["Ga", 0.3333, 0.5, 0.1544], ["Ga", 0.5, 0.8333, 0.1544], ["Ga", 0.5, 0.3333, 0.1544], ["Ga", 0.6667, 0.6667, 0.1544], ["Ga", 0.8333, 1.0, 0.1544], ["Ga", 0.6667, 0.1667, 0.1544], ["Ga", 0.8333, 0.5, 0.1544], ["Ga", 0.0, 0.8333, 0.1544], ["Ga", 1.0, 0.3333, 0.1544], ["N", 0.0, 0.5, 0.1671], ["N", 0.1667, 0.8333, 0.1671], ["N", 0.0, 0.0, 0.1671], ["N", 0.1667, 0.3333, 0.1671], ["N", 0.3333, 0.6667, 0.1671], ["N", 0.3333, 0.1667, 0.1671], ["N", 0.5, 0.5, 0.1671], ["N", 0.6667, 0.8333, 0.1671], ["N", 0.5, 0.0, 0.1671], ["N", 0.6667, 0.3333, 0.1671], ["N", 0.8333, 0.6667, 0.1671], ["N", 0.8333, 0.1667, 0.1671], ["Ga", 0.0, 0.5, 0.2059], ["Ga", 0.1667, 0.8333, 0.2059], ["Ga", 0.0, 0.0, 0.2059], ["Ga", 0.1667, 0.3333, 0.2059], ["Ga", 0.3333, 0.6667, 0.2059], ["Ga", 0.3333, 0.1667, 0.2059], ["Ga", 0.5, 0.5, 0.2059], ["Ga", 0.6667, 0.8333, 0.2059], ["Ga", 0.5, 0.0, 0.2059], ["Ga", 0.6667, 0.3333, 0.2059], ["Ga", 0.8333, 0.6667, 0.2059], ["Ga", 0.8333, 0.1667, 0.2059], ["N", 0.1667, 0.6667, 0.2186], ["N", 0.3333, 1.0, 0.2186], ["N", 0.1667, 0.1667, 0.2186], ["N", 0.3333, 0.5, 0.2186], ["N", 0.5, 0.8333, 0.2186], ["N", 0.5, 0.3333, 0.2186], ["N", 0.6667, 0.6667, 0.2186], ["N", 0.8333, 1.0, 0.2186], ["N", 0.6667, 0.1667, 0.2186], ["N", 0.8333, 0.5, 0.2186], ["N", 0.0, 0.8333, 0.2186], ["N", 1.0, 0.3333, 0.2186], ["H", 0.3333, 1.0, 0.2388], ["H", 0.1667, 0.1667, 0.2388], ["H", 0.3333, 0.5, 0.2388], ["H", 0.5, 0.8333, 0.2388], ["H", 0.6667, 0.6667, 0.2388], ["H", 0.6667, 0.1667, 0.2388], ["H", 0.8333, 0.5, 0.2388], ["H", 0.0, 0.8333, 0.2388], ["H", 1.0, 0.3333, 0.2388], ["Ca", 0.6366, 0.8237, 0.7256], ["N", 0.6893, 0.3636, 0.961], ["Ca", 0.7199, 0.2963, 0.676], ["O", 0.4732, 0.1856, 0.6729], ["Ca", 0.7845, 0.5426, 0.8262], ["Ca", 0.3526, 0.1391, 0.7113], ["O", 0.6504, 0.2842, 0.5936], ["O", 0.2345, 0.1576, 0.6361], ["O", 0.0773, 0.5831, 0.9037], ["Ca", 0.3163, 0.8625, 0.7536], ["Ca", 0.5273, 0.6767, 0.8919], ["O", 0.8907, 0.8402, 0.8351], ["O", 0.2542, 0.3901, 0.7562], ["Ca", 0.0921, 0.6058, 0.6484], ["O", 0.3241, 0.1652, 0.5883], ["O", 0.5033, 0.4954, 0.594], ["Ca", 0.016, 0.6693, 0.8705], ["N", 0.6515, 0.6065, 0.8624], ["O", 0.96, 0.8319, 0.8835], ["Al", 0.5703, 0.9352, 0.7836], ["O", 0.4004, 0.5783, 0.9244], ["Ca", 0.5135, 0.1756, 0.9338], ["O", 0.0459, 0.8864, 0.6621], ["Al", 0.2023, 0.0107, 0.9475], ["O", 0.2911, 0.4566, 0.7032], ["Ca", 0.5211, 0.6924, 0.8331], ["N", 0.7445, 0.8962, 0.8888], ["O", 0.8278, 0.6874, 0.5936], ["Ca", 0.8672, 0.8203, 0.929], ["O", 0.2015, 0.9375, 0.7284], ["O", 0.9952, 0.4828, 0.9647], ["O", 0.5358, 0.0278, 0.9613], ["Ca", 0.471, 0.9776, 0.6627], ["Ca", 0.6814, 0.0088, 0.9353], ["Ca", 0.9794, 0.2936, 0.6182], ["O", 0.699, 0.5997, 0.9198], ["O", 0.5805, 0.0385, 0.8981], ["O", 0.0919, 0.1981, 0.9175], ["O", 0.0332, 0.0199, 0.9597], ["O", 0.3066, 0.5806, 0.8209], ["Ca", 0.8178, 0.8331, 0.7888], ["O", 0.857, 0.6078, 0.6489], ["O", 0.3067, 0.7878, 0.6409], ["Ca", 0.2408, 0.7506, 0.8197], ["Al", 0.9292, 0.4212, 0.8972], ["N", 0.4857, 0.9923, 0.5972], ["Ca", 0.0679, 0.3065, 0.6828], ["Al", 0.8414, 0.3412, 0.9525], ["O", 0.7195, 0.0803, 0.8473], ["O", 0.1432, 0.4423, 0.647], ["Al", 0.7984, 0.7903, 0.8674], ["Ca", 0.6991, 0.5653, 0.7392], ["Ca", 0.0982, 0.4329, 0.8394], ["Ca", 0.3565, 0.9319, 0.8811], ["Ca", 0.4527, 0.1826, 0.6215], ["O", 0.5107, 0.3429, 0.902], ["Al", 0.1825, 0.1613, 0.6029], ["Ca", 0.7629, 0.0182, 0.6705], ["O", 0.8054, 0.4722, 0.8825], ["Ca", 0.8112, 0.4876, 0.6085], ["O", 0.8026, 0.6072, 0.7813], ["Al", 0.0569, 0.9311, 0.8529], ["O", 0.1724, 0.3265, 0.9657], ["Ca", 0.1354, 0.4976, 0.7318], ["O", 0.8366, 0.2064, 0.6974], ["O", 0.5186, 0.6118, 0.7428], ["Al", 0.8576, 0.7519, 0.6692], ["Ca", 0.7769, 0.1451, 0.7425], ["Ca", 0.3878, 0.352, 0.6751], ["Ca", 0.3636, 0.6435, 0.6751], ["O", 0.1194, 0.1078, 0.8562], ["O", 0.0294, 0.0046, 0.593], ["Al", 0.7907, 0.1973, 0.8195], ["O", 0.0158, 0.5834, 0.828], ["O", 0.5941, 0.7965, 0.7944], ["Ca", 0.3332, 0.3558, 0.9351], ["Al", 0.3376, 0.8222, 0.6063], ["O", 0.6514, 0.8125, 0.9596], ["Al", 0.6617, 0.4987, 0.8904], ["O", 0.547, 0.9341, 0.7488], ["O", 0.9497, 0.3515, 0.754], ["O", 0.3339, 0.1679, 0.9622], ["O", 0.3477, 0.6811, 0.5921], ["O", 0.471, 0.8116, 0.8636], ["Ca", 0.9622, 0.5054, 0.7838], ["Al", 0.6343, 0.9586, 0.8731], ["Ca", 0.643, 0.6198, 0.6262], ["O", 0.9968, 0.4876, 0.5966], ["Ca", 0.1769, 0.6544, 0.9434], ["Ca", 0.3193, 0.4971, 0.6154], ["O", 0.9659, 0.2752, 0.8113], ["Al", 0.1015, 0.0692, 0.6602], ["N", 0.6894, 0.1513, 0.6427], ["O", 0.5237, 0.5166, 0.9647], ["N", 0.8441, 0.7374, 0.7056], ["O", 0.4083, 0.9202, 0.7952], ["O", 0.4781, 0.3658, 0.7209], ["O", 0.6893, 0.107, 0.7917], ["Ca", 0.0251, 0.8242, 0.6165], ["Al", 0.6645, 0.128, 0.6066], ["Ca", 0.0718, 0.7607, 0.7017], ["O", 0.1844, 0.8175, 0.5929], ["O", 0.976, 0.1133, 0.649], ["O", 0.9527, 0.3278, 0.8724], ["O", 0.7211, 0.3119, 0.8253], ["N", 0.8783, 0.0033, 0.7544], ["O", 0.1907, 0.6456, 0.7666], ["Al", 0.4877, 0.6551, 0.9535], ["O", 0.1596, 0.3011, 0.5929], ["Al", 0.3833, 0.4474, 0.7312], ["O", 0.8727, 0.1842, 0.9621], ["Ca", 0.0426, 0.2298, 0.7743], ["Ca", 0.0053, 0.9707, 0.724], ["Al", 0.6884, 0.5263, 0.9517], ["Ca", 0.9615, 0.1338, 0.8801], ["Ca", 0.6743, 0.239, 0.8711], ["O", 0.2734, 0.0281, 0.9153], ["Ca", 0.3152, 0.1859, 0.88], ["O", 0.1306, 0.6057, 0.6925], ["O", 0.8316, 0.6771, 0.9648], ["Ca", 0.3688, 0.5987, 0.7783], ["O", 0.7731, 0.8169, 0.6484], ["O", 0.1689, 0.8516, 0.962], ["Ca", 0.5016, 0.1286, 0.8165], ["O", 0.1629, 0.1498, 0.6913], ["O", 0.5458, 0.8622, 0.6874], ["O", 0.4576, 0.5341, 0.6508], ["Al", 0.035, 0.1854, 0.9498], ["O", 0.3561, 0.6754, 0.9677], ["O", 0.177, 0.8706, 0.8502], ["N", 0.8102, 0.1227, 0.592], ["O", 0.4493, 0.1282, 0.8575], ["Ca", 0.8347, 0.9641, 0.614], ["O", 0.8188, 0.2929, 0.9196]]}, "structure_after_r2scan": {"lattice_angstrom": [[9.567, 5.524, 0.0], [-9.567, 5.524, 0.0], [0.0, 0.0, 50.449]], "sites_fractional": [["Ga", 0.9995, 0.4968, 0.5594], ["Ga", 0.1668, 0.8286, 0.5561], ["Ga", 0.0024, 0.9966, 0.5551], ["Ga", 0.1611, 0.3271, 0.5557], ["Ga", 0.3313, 0.6631, 0.5561], ["Ga", 0.3325, 0.1631, 0.5532], ["Ga", 0.4955, 0.4924, 0.5587], ["Ga", 0.6627, 0.832, 0.5488], ["Ga", 0.4936, 0.9978, 0.559], ["Ga", 0.6584, 0.3207, 0.5563], ["Ga", 0.829, 0.6693, 0.5572], ["Ga", 0.8265, 0.1594, 0.5572], ["N", 0.1627, 0.6597, 0.5436], ["N", 0.3301, 0.9946, 0.5426], ["N", 0.1632, 0.1638, 0.5422], ["N", 0.3303, 0.495, 0.5444], ["N", 0.4961, 0.8326, 0.5431], ["N", 0.5001, 0.3325, 0.543], ["N", 0.6605, 0.662, 0.5435], ["N", 0.8353, 0.9953, 0.5427], ["N", 0.6606, 0.1589, 0.5429], ["N", 0.8289, 0.4975, 0.5463], ["N", 0.9993, 0.829, 0.5437], ["N", 0.9953, 0.3299, 0.5443], ["Ga", 0.1653, 0.665, 0.5052], ["Ga", 0.3334, 0.9988, 0.5046], ["Ga", 0.1664, 0.1668, 0.5041], ["Ga", 0.3333, 0.4993, 0.5054], ["Ga", 0.4974, 0.8341, 0.5042], ["Ga", 0.5009, 0.3339, 0.5047], ["Ga", 0.6658, 0.6638, 0.5044], ["Ga", 0.8356, 0.0017, 0.5039], ["Ga", 0.6653, 0.1653, 0.505], ["Ga", 0.8333, 0.4992, 0.5061], ["Ga", 0.0005, 0.8327, 0.5049], ["Ga", 0.9994, 0.3337, 0.5055], ["N", 0.0, 0.5, 0.492], ["N", 0.1667, 0.8333, 0.492], ["N", 0.0, 0.0, 0.492], ["N", 0.1667, 0.3333, 0.492], ["N", 0.3333, 0.6667, 0.492], ["N", 0.3333, 0.1667, 0.492], ["N", 0.5, 0.5, 0.492], ["N", 0.6667, 0.8333, 0.492], ["N", 0.5, 0.0, 0.492], ["N", 0.6667, 0.3333, 0.492], ["N", 0.8333, 0.6667, 0.492], ["N", 0.8333, 0.1667, 0.492], ["Ga", 0.0, 0.5, 0.4532], ["Ga", 0.1667, 0.8333, 0.4532], ["Ga", 0.0, 0.0, 0.4532], ["Ga", 0.1667, 0.3333, 0.4532], ["Ga", 0.3333, 0.6667, 0.4532], ["Ga", 0.3333, 0.1667, 0.4532], ["Ga", 0.5, 0.5, 0.4532], ["Ga", 0.6667, 0.8333, 0.4532], ["Ga", 0.5, 0.0, 0.4532], ["Ga", 0.6667, 0.3333, 0.4532], ["Ga", 0.8333, 0.6667, 0.4532], ["Ga", 0.8333, 0.1667, 0.4532], ["N", 0.1667, 0.6667, 0.4405], ["N", 0.3333, 1.0, 0.4405], ["N", 0.1667, 0.1667, 0.4405], ["N", 0.3333, 0.5, 0.4405], ["N", 0.5, 0.8333, 0.4405], ["N", 0.5, 0.3333, 0.4405], ["N", 0.6667, 0.6667, 0.4405], ["N", 0.8333, 1.0, 0.4405], ["N", 0.6667, 0.1667, 0.4405], ["N", 0.8333, 0.5, 0.4405], ["N", 0.0, 0.8333, 0.4405], ["N", 1.0, 0.3333, 0.4405], ["Ga", 0.1667, 0.6667, 0.4017], ["Ga", 0.3333, 1.0, 0.4017], ["Ga", 0.1667, 0.1667, 0.4017], ["Ga", 0.3333, 0.5, 0.4017], ["Ga", 0.5, 0.8333, 0.4017], ["Ga", 0.5, 0.3333, 0.4017], ["Ga", 0.6667, 0.6667, 0.4017], ["Ga", 0.8333, 1.0, 0.4017], ["Ga", 0.6667, 0.1667, 0.4017], ["Ga", 0.8333, 0.5, 0.4017], ["Ga", 0.0, 0.8333, 0.4017], ["Ga", 1.0, 0.3333, 0.4017], ["N", 0.0, 0.5, 0.389], ["N", 0.1667, 0.8333, 0.389], ["N", 0.0, 0.0, 0.389], ["N", 0.1667, 0.3333, 0.389], ["N", 0.3333, 0.6667, 0.389], ["N", 0.3333, 0.1667, 0.389], ["N", 0.5, 0.5, 0.389], ["N", 0.6667, 0.8333, 0.389], ["N", 0.5, 0.0, 0.389], ["N", 0.6667, 0.3333, 0.389], ["N", 0.8333, 0.6667, 0.389], ["N", 0.8333, 0.1667, 0.389], ["Ga", 0.0, 0.5, 0.3502], ["Ga", 0.1667, 0.8333, 0.3502], ["Ga", 0.0, 0.0, 0.3502], ["Ga", 0.1667, 0.3333, 0.3502], ["Ga", 0.3333, 0.6667, 0.3502], ["Ga", 0.3333, 0.1667, 0.3502], ["Ga", 0.5, 0.5, 0.3502], ["Ga", 0.6667, 0.8333, 0.3502], ["Ga", 0.5, 0.0, 0.3502], ["Ga", 0.6667, 0.3333, 0.3502], ["Ga", 0.8333, 0.6667, 0.3502], ["Ga", 0.8333, 0.1667, 0.3502], ["N", 0.1667, 0.6667, 0.3375], ["N", 0.3333, 1.0, 0.3375], ["N", 0.1667, 0.1667, 0.3375], ["N", 0.3333, 0.5, 0.3375], ["N", 0.5, 0.8333, 0.3375], ["N", 0.5, 0.3333, 0.3375], ["N", 0.6667, 0.6667, 0.3375], ["N", 0.8333, 1.0, 0.3375], ["N", 0.6667, 0.1667, 0.3375], ["N", 0.8333, 0.5, 0.3375], ["N", 0.0, 0.8333, 0.3375], ["N", 1.0, 0.3333, 0.3375], ["H", 0.3333, 1.0, 0.3173], ["H", 0.1667, 0.1667, 0.3173], ["H", 0.3333, 0.5, 0.3173], ["H", 0.5, 0.8333, 0.3173], ["H", 0.6667, 0.6667, 0.3173], ["H", 0.6667, 0.1667, 0.3173], ["H", 0.8333, 0.5, 0.3173], ["H", 0.0, 0.8333, 0.3173], ["H", 1.0, 0.3333, 0.3173], ["Ga", 0.0002, 0.5014, 0.0011], ["Ga", 0.1708, 0.84, 0.999], ["Ga", 0.0066, 0.0032, 0.9991], ["Ga", 0.1711, 0.3386, 0.0016], ["Ga", 0.3377, 0.6737, 0.0027], ["Ga", 0.3368, 0.1707, 0.9995], ["Ga", 0.5035, 0.5029, 0.0026], ["Ga", 0.6671, 0.834, 0.9979], ["Ga", 0.5063, 0.0065, 0.9969], ["Ga", 0.6698, 0.3397, 0.9985], ["Ga", 0.8391, 0.6727, 0.001], ["Ga", 0.8392, 0.1701, 0.0004], ["N", 0.1673, 0.6715, 0.0123], ["N", 0.3391, 0.0043, 0.0118], ["N", 0.1693, 0.1682, 0.0129], ["N", 0.3372, 0.5039, 0.0139], ["N", 0.508, 0.8426, 0.0126], ["N", 0.5021, 0.335, 0.0128], ["N", 0.6699, 0.6725, 0.0133], ["N", 0.8366, 0.0002, 0.0106], ["N", 0.6733, 0.173, 0.0117], ["N", 0.8359, 0.5047, 0.0135], ["N", 0.0054, 0.8398, 0.0127], ["N", 0.0028, 0.3357, 0.0137], ["Ga", 0.1661, 0.6676, 0.0514], ["Ga", 0.3348, 0.0005, 0.0506], ["Ga", 0.1672, 0.1663, 0.0514], ["Ga", 0.3336, 0.5001, 0.0522], ["Ga", 0.5024, 0.8362, 0.0511], ["Ga", 0.5004, 0.3328, 0.0515], ["Ga", 0.6675, 0.6683, 0.0516], ["Ga", 0.8335, 0.9994, 0.0507], ["Ga", 0.667, 0.1675, 0.0506], ["Ga", 0.833, 0.5, 0.0515], ["Ga", 0.001, 0.8343, 0.0513], ["Ga", 0.0, 0.3335, 0.0519], ["N", 0.0, 0.5, 0.0642], ["N", 0.1667, 0.8333, 0.0642], ["N", 0.0, 0.0, 0.0642], ["N", 0.1667, 0.3333, 0.0642], ["N", 0.3333, 0.6667, 0.0642], ["N", 0.3333, 0.1667, 0.0642], ["N", 0.5, 0.5, 0.0642], ["N", 0.6667, 0.8333, 0.0642], ["N", 0.5, 0.0, 0.0642], ["N", 0.6667, 0.3333, 0.0642], ["N", 0.8333, 0.6667, 0.0642], ["N", 0.8333, 0.1667, 0.0642], ["Ga", 0.0, 0.5, 0.103], ["Ga", 0.1667, 0.8333, 0.103], ["Ga", 0.0, 0.0, 0.103], ["Ga", 0.1667, 0.3333, 0.103], ["Ga", 0.3333, 0.6667, 0.103], ["Ga", 0.3333, 0.1667, 0.103], ["Ga", 0.5, 0.5, 0.103], ["Ga", 0.6667, 0.8333, 0.103], ["Ga", 0.5, 0.0, 0.103], ["Ga", 0.6667, 0.3333, 0.103], ["Ga", 0.8333, 0.6667, 0.103], ["Ga", 0.8333, 0.1667, 0.103], ["N", 0.1667, 0.6667, 0.1157], ["N", 0.3333, 1.0, 0.1157], ["N", 0.1667, 0.1667, 0.1157], ["N", 0.3333, 0.5, 0.1157], ["N", 0.5, 0.8333, 0.1157], ["N", 0.5, 0.3333, 0.1157], ["N", 0.6667, 0.6667, 0.1157], ["N", 0.8333, 1.0, 0.1157], ["N", 0.6667, 0.1667, 0.1157], ["N", 0.8333, 0.5, 0.1157], ["N", 0.0, 0.8333, 0.1157], ["N", 1.0, 0.3333, 0.1157], ["Ga", 0.1667, 0.6667, 0.1544], ["Ga", 0.3333, 1.0, 0.1544], ["Ga", 0.1667, 0.1667, 0.1544], ["Ga", 0.3333, 0.5, 0.1544], ["Ga", 0.5, 0.8333, 0.1544], ["Ga", 0.5, 0.3333, 0.1544], ["Ga", 0.6667, 0.6667, 0.1544], ["Ga", 0.8333, 1.0, 0.1544], ["Ga", 0.6667, 0.1667, 0.1544], ["Ga", 0.8333, 0.5, 0.1544], ["Ga", 0.0, 0.8333, 0.1544], ["Ga", 1.0, 0.3333, 0.1544], ["N", 0.0, 0.5, 0.1671], ["N", 0.1667, 0.8333, 0.1671], ["N", 0.0, 0.0, 0.1671], ["N", 0.1667, 0.3333, 0.1671], ["N", 0.3333, 0.6667, 0.1671], ["N", 0.3333, 0.1667, 0.1671], ["N", 0.5, 0.5, 0.1671], ["N", 0.6667, 0.8333, 0.1671], ["N", 0.5, 0.0, 0.1671], ["N", 0.6667, 0.3333, 0.1671], ["N", 0.8333, 0.6667, 0.1671], ["N", 0.8333, 0.1667, 0.1671], ["Ga", 0.0, 0.5, 0.2059], ["Ga", 0.1667, 0.8333, 0.2059], ["Ga", 0.0, 0.0, 0.2059], ["Ga", 0.1667, 0.3333, 0.2059], ["Ga", 0.3333, 0.6667, 0.2059], ["Ga", 0.3333, 0.1667, 0.2059], ["Ga", 0.5, 0.5, 0.2059], ["Ga", 0.6667, 0.8333, 0.2059], ["Ga", 0.5, 0.0, 0.2059], ["Ga", 0.6667, 0.3333, 0.2059], ["Ga", 0.8333, 0.6667, 0.2059], ["Ga", 0.8333, 0.1667, 0.2059], ["N", 0.1667, 0.6667, 0.2186], ["N", 0.3333, 1.0, 0.2186], ["N", 0.1667, 0.1667, 0.2186], ["N", 0.3333, 0.5, 0.2186], ["N", 0.5, 0.8333, 0.2186], ["N", 0.5, 0.3333, 0.2186], ["N", 0.6667, 0.6667, 0.2186], ["N", 0.8333, 1.0, 0.2186], ["N", 0.6667, 0.1667, 0.2186], ["N", 0.8333, 0.5, 0.2186], ["N", 0.0, 0.8333, 0.2186], ["N", 1.0, 0.3333, 0.2186], ["H", 0.3333, 1.0, 0.2388], ["H", 0.1667, 0.1667, 0.2388], ["H", 0.3333, 0.5, 0.2388], ["H", 0.5, 0.8333, 0.2388], ["H", 0.6667, 0.6667, 0.2388], ["H", 0.6667, 0.1667, 0.2388], ["H", 0.8333, 0.5, 0.2388], ["H", 0.0, 0.8333, 0.2388], ["H", 1.0, 0.3333, 0.2388], ["Ca", 0.6091, 0.8343, 0.7266], ["N", 0.6846, 0.3636, 0.961], ["Ca", 0.702, 0.3001, 0.6764], ["O", 0.4587, 0.1935, 0.6746], ["Ca", 0.7579, 0.5546, 0.826], ["Ca", 0.3316, 0.1425, 0.7124], ["O", 0.6458, 0.2865, 0.5932], ["O", 0.2219, 0.1543, 0.6363], ["O", 0.0568, 0.5916, 0.9041], ["Ca", 0.2861, 0.8688, 0.7543], ["Ca", 0.4926, 0.6843, 0.8899], ["O", 0.8609, 0.85, 0.8358], ["O", 0.2292, 0.3973, 0.7573], ["Ca", 0.0794, 0.6062, 0.6492], ["O", 0.3184, 0.1661, 0.5886], ["O", 0.496, 0.491, 0.5946], ["Ca", 0.9893, 0.6759, 0.871], ["N", 0.6272, 0.6156, 0.8638], ["O", 0.9345, 0.8406, 0.884], ["Al", 0.5422, 0.9499, 0.7833], ["O", 0.3978, 0.5801, 0.9242], ["Ca", 0.5014, 0.1743, 0.9337], ["O", 0.0282, 0.8864, 0.6618], ["Al", 0.1917, 0.0116, 0.9478], ["O", 0.2683, 0.4569, 0.7036], ["Ca", 0.5029, 0.7143, 0.8326], ["N", 0.7173, 0.9054, 0.8898], ["O", 0.8223, 0.6918, 0.5936], ["Ca", 0.8495, 0.8231, 0.9301], ["O", 0.1741, 0.9419, 0.729], ["O", 0.9903, 0.4826, 0.9647], ["O", 0.5288, 0.0291, 0.9613], ["Ca", 0.4505, 0.9823, 0.6628], ["Ca", 0.6713, 0.0122, 0.934], ["Ca", 0.9729, 0.2942, 0.618], ["O", 0.6927, 0.6015, 0.9208], ["O", 0.5576, 0.0515, 0.8986], ["O", 0.0861, 0.2031, 0.9171], ["O", 0.0275, 0.0221, 0.9598], ["O", 0.2869, 0.5971, 0.8213], ["Ca", 0.7903, 0.8432, 0.7887], ["O", 0.8409, 0.6088, 0.6489], ["O", 0.2936, 0.7877, 0.6405], ["Ca", 0.2098, 0.76, 0.8188], ["Al", 0.9123, 0.4273, 0.8966], ["N", 0.4771, 0.992, 0.5967], ["Ca", 0.0493, 0.3034, 0.6832], ["Al", 0.8368, 0.3414, 0.9522], ["O", 0.7011, 0.0991, 0.8484], ["O", 0.1315, 0.443, 0.6475], ["Al", 0.772, 0.7996, 0.8685], ["Ca", 0.6741, 0.5753, 0.7393], ["Ca", 0.0764, 0.4458, 0.8379], ["Ca", 0.3313, 0.9404, 0.8802], ["Ca", 0.4514, 0.1955, 0.6217], ["O", 0.4936, 0.3454, 0.9018], ["Al", 0.1756, 0.1608, 0.603], ["Ca", 0.7426, 0.0191, 0.6695], ["O", 0.7839, 0.4746, 0.8829], ["Ca", 0.8047, 0.4899, 0.6083], ["O", 0.7707, 0.617, 0.7816], ["Al", 0.0288, 0.9384, 0.8532], ["O", 0.1673, 0.3267, 0.9658], ["Ca", 0.1154, 0.5073, 0.7317], ["O", 0.8167, 0.2072, 0.6967], ["O", 0.4909, 0.6192, 0.7427], ["Al", 0.8395, 0.7527, 0.6693], ["Ca", 0.7522, 0.1525, 0.7412], ["Ca", 0.3707, 0.3554, 0.6764], ["Ca", 0.3494, 0.6468, 0.6754], ["O", 0.0929, 0.1153, 0.8565], ["O", 0.0238, 0.0049, 0.5927], ["Al", 0.7614, 0.2121, 0.8199], ["O", 0.9872, 0.5919, 0.8278], ["O", 0.5667, 0.8108, 0.7936], ["Ca", 0.3298, 0.3593, 0.9354], ["Al", 0.3293, 0.8222, 0.6061], ["O", 0.6479, 0.8159, 0.9595], ["Al", 0.6419, 0.5067, 0.8911], ["O", 0.5185, 0.9481, 0.7485], ["O", 0.9242, 0.3603, 0.7521], ["O", 0.3267, 0.1672, 0.9626], ["O", 0.3431, 0.6821, 0.5922], ["O", 0.4502, 0.8292, 0.8633], ["Ca", 0.9314, 0.5018, 0.7843], ["Al", 0.6137, 0.9744, 0.8736], ["Ca", 0.6325, 0.6174, 0.6272], ["O", 0.9897, 0.4867, 0.5964], ["Ca", 0.1671, 0.6571, 0.943], ["Ca", 0.3099, 0.498, 0.6159], ["O", 0.9344, 0.2987, 0.8092], ["Al", 0.0861, 0.0695, 0.6601], ["N", 0.6679, 0.1561, 0.6425], ["O", 0.5199, 0.5187, 0.965], ["N", 0.8258, 0.74, 0.7055], ["O", 0.3797, 0.9332, 0.7951], ["O", 0.4525, 0.3673, 0.7234], ["O", 0.6587, 0.1209, 0.7922], ["Ca", 0.0207, 0.826, 0.6167], ["Al", 0.654, 0.128, 0.6067], ["Ca", 0.0527, 0.7665, 0.7017], ["O", 0.176, 0.8153, 0.5924], ["O", 0.9608, 0.1131, 0.6485], ["O", 0.9496, 0.3442, 0.8719], ["O", 0.6879, 0.323, 0.8257], ["N", 0.8518, 0.0114, 0.7542], ["O", 0.1642, 0.651, 0.7677], ["Al", 0.4851, 0.6574, 0.9532], ["O", 0.1535, 0.3012, 0.593], ["Al", 0.3579, 0.4508, 0.7323], ["O", 0.8675, 0.1847, 0.9619], ["Ca", 0.0126, 0.2377, 0.7738], ["Ca", 0.9798, 0.9731, 0.7242], ["Al", 0.6849, 0.5275, 0.9522], ["Ca", 0.9418, 0.1464, 0.8813], ["Ca", 0.6365, 0.2488, 0.8708], ["O", 0.2566, 0.0316, 0.9154], ["Ca", 0.2851, 0.1901, 0.8811], ["O", 0.1223, 0.6195, 0.6928], ["O", 0.8281, 0.6788, 0.9652], ["Ca", 0.3441, 0.6083, 0.7787], ["O", 0.7541, 0.817, 0.6487], ["O", 0.1649, 0.8542, 0.9622], ["Ca", 0.4703, 0.1443, 0.8152], ["O", 0.1453, 0.1511, 0.6911], ["O", 0.5275, 0.8685, 0.6872], ["O", 0.4453, 0.5356, 0.6514], ["Al", 0.03, 0.188, 0.9496], ["O", 0.3507, 0.6755, 0.9671], ["O", 0.1466, 0.8755, 0.85], ["N", 0.7998, 0.1194, 0.5925], ["O", 0.4166, 0.1348, 0.8565], ["Ca", 0.8272, 0.9597, 0.6138], ["O", 0.8148, 0.2937, 0.9192]]}, "definitions": "The barrier for holes is the channel's valence edge less the insulator's, and that for electrons is the insulator's conduction edge less the channel's. By our own rule, the glass's valence edge passes over one filled level for every 20 anions, which in oxides usually puts it 0.2 to 0.7 eV under the highest, and with nitrogen can put it further. Its conduction edge passes over up to as many empty levels that are spread over fewer than ten atoms.", "run_times": ["r²SCAN and HSE06 on the channel's crystal (4 atoms): 11 s on 16 vCPUs (Intel Xeon).", "melt, quench and vibrations of the glass with PET-MAD, 6 runs (113 atoms): 2,043 to 2,479 s each on 4 vCPUs (AMD EPYC).", "r²SCAN relaxation of the glass in the DFT code, 6 runs (113 atoms): 117 to 490 s each on 16 vCPUs (Intel Xeon).", "levels of the glass in the DFT code, once with HSE06 and twice with dielectric-dependent PBE0, 6 runs (113 atoms): 355 to 992 s each on 16 vCPUs (Intel Xeon).", "melt and quench of the insulator on the channel with PET-MAD, 10 runs (302 atoms): 998 to 2,071 s each on 16 vCPUs (AMD EPYC, Intel Xeon).", "r²SCAN relaxation of the stack in the DFT code, 10 runs (392 atoms): 447 to 1,604 s each on 16 vCPUs (Intel Xeon)."]}